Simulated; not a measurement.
{"formula": "IrBe2", "space_group": "Cmcm", "property": "optical response and colour of a metal", "method": {"name": "r²SCAN", "program": "dft", "known_error": "In our tests on 21 metals, its reflectance near 633 nm missed the measured one by 4 percentage points in the median, but by 19 to 28 in copper, TiN and AuAl₂, and in an earlier test by 38 in VN."}, "notes": ["The spectrum is that of independent particles, without local fields or spin–orbit coupling. The free electrons' damping isn't calculated, but taken as 0.1 eV. The transitions between bands are smeared by 0.1 eV, and their lifetimes, which would smooth peaks and dips, are left out.", "A reflectance is a flat surface's at normal incidence, and the colour is that of its mirror reflection in daylight. They and ε are means over polarisations. The film is free-standing and has that mean ε, and the sunlight is AM1.5G. The sphere is far smaller than the wavelength, and a value for a range is a mean over photon energy.", "The lowest plasmon is taken as the first energy at which ε₁ rises through zero with an ε₂ under 2, or under 5 if that zero is sharp. The strongest peak of energy loss can lie far higher. Over 8 eV ε₁ often grazes zero, so the plasmon can be many eV wide, and another zero could have counted. Its energy hasn't been tested against measurement."], "structure": {"cell": {"a": 2.832, "b": 11.689, "c": 3.644}, "sites": [["Ir", "4c", 0, 0.102, 0.25], ["Be", "4c", 0, 0.435, 0.25], ["Be", "4c", 0, 0.7641, 0.25]], "relaxed_in": "r²SCAN", "starting_structure": "a calculated one from the Open Quantum Materials Database"}, "values": {"unscreened_plasma_energy_of_free_electrons_eV": 5.89, "least_unscreened_plasma_energy_over_polarisations_eV": 4.57, "polarisation_of_plasmon_and_onset": "along c", "lowest_plasmon_eV": 23.18, "interband_onset_eV": null, "reflectance_percent": {"450 nm": 46, "550 nm": 46, "633 nm": 47, "650 nm": 48}, "permittivity_at_633_nm": {"ε1": 4.2, "ε2": 15}, "interband_ε2": {"0.5 eV": 4.8, "0.75 eV": 5.0, "1 eV": 6.8, "1.25 eV": 11, "1.5 eV": 15, "2 eV": 15, "3 eV": 13, "5 eV": 8.9}, "colour_CIELAB": {"L*": 74, "a*": -1, "b*": 1, "C*": 1}, "sunlight_absorbed_by_an_opaque_piece_percent": 46, "daylight_through_a_10_nm_film_percent": 28, "width_of_hyperbolic_range_eV": 0.29, "absorption_of_a_small_sphere_in_water_um2_per_um3": {"400 to 700 nm": 14, "700 to 1350 nm": 6.5}, "mean_interband_ε2_from_800_to_2500_nm": 8.4}, "ground_state": {"method": "r²SCAN", "program": "dft", "energy_above_hull_meV_per_atom": 0, "magnetic_order": "none"}, "notes_on_the_results": {"notes": ["The free electrons' plasma energy is 5.89 eV (4.6 along a, 4.6 along b and 7.9 along c). The plasmon is given for light polarised along c, where the crystal conducts best. That polarisation's ε₁ first rises through zero at 1.80 eV, but with an ε₂ of 14 that is too damped to count as a plasmon. The lowest zero that is sharp, or has little loss, is the plasmon at 23.18 eV. By axis, the lowest plasmons are: 1.05 eV along a, none under 8 eV (a zero at 0.82 eV is too damped) along b and none under 8 eV (a zero at 1.80 eV is too damped) along c.", "Up to 8 eV, the mean ε₂ of the transitions between bands has a local peak of 17 at 1.8 eV. For light polarised along c, the ε₂ of the transitions between bands is already over 1 at 0.3 eV, the lowest energy that is looked at, so no onset is given. A clear window, in which it stays under 1 just above the plasmon, is looked for only where the plasmon lies under 5 eV.", "At 633 nm, by axis, ε is 11 + 11i along a, 0.29 + 20i along b and 0.92 + 15i along c. Depending on the polarisation, it reflects 40% along a, 53% along b and 48% along c, a contrast of 13 points.", "Between 0.5 and 5 eV, a small sphere of it in water absorbs with its most prominent peak at 0.99 eV, where its cross-section for each volume is 9.1 μm² per μm³ and ε is −2.9 + 4.4i for the polarisation that absorbs most. By 5 eV that cross-section has risen further, to 48. The sphere's plasmon needs ε₁ near −3.5 and a small ε₂.", "From 1.16 eV to 1.45 eV the crystal is hyperbolic: ε₁ is negative for one polarisation and positive for another, and in both larger in size than ε₂. The loss matters least at 1.34 eV, where ε is 9.4 + 5.1i along a, 15 + 30i along b and −14 + 7.6i along c. Its lower end is set by the positive ε₁, and just beyond it ε is 3.7 + 3.9i along a. Its upper end is set by the negative ε₁, and just beyond it ε is −8.1 + 8.5i along c."]}, "run_times": {"this_property": ["r²SCAN single point with independent-particle optics (6 atoms, 900 k-points, 450-point k-mesh for the optics, 54 bands, k·p interpolation between the k-points): 42 s on 4 vCPUs (Intel Xeon)."]}}